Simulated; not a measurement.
{"formula": "BaMoO3", "space_group": "Cm", "property": "band gap", "method": {"name": "HSE06, without phonons or spin–orbit coupling", "program": "dft", "known_error": "In our one test on a magnet of a 4d or 5d metal HSE06's gap was about 2 eV wider than the measured one, and in 44 magnetic insulators of 3d metals it missed by 0.7 eV on average."}, "notes": ["Those differ slightly, which adds to the error of any difference between the runs, and can by itself fail a check.", "Whether the gap is direct is judged in the zone of the magnetic cell, which is twice as large as the crystal's primitive cell and folds its bands.", "An atomic sphere holds only a third to three quarters of a 4d or 5d ion's spin.", "The remaining notes are on the crystal's structure and ground state.", "The gap in r²SCAN+U may be too narrow, but a U on Mo or W can also open a gap in a crystal that is really a metal.", "r²SCAN+U can choose the wrong magnetic order, or give one to a crystal that really has none.", "With a U, an order of the d orbitals can distort a crystal far more than it really does."], "caution": "Some of these results are doubtful; see the notes after them.", "values": {"band_gap_eV": 0.95, "gap_type": "indirect", "least_direct_gap_eV": 1.16, "sizes_of_the_largest_moments_within_atomic_spheres_μB": {"Mo": 0.91}}, "structure": {"cell": {"a": 10.257, "b": 5.889, "c": 8.019, "beta": 115.58}, "sites": [["Ba", "2a", 0, 0, 0], ["Ba", "2a", 0.2111, 0, 0.6348], ["Ba", "2a", 0.429, 0, 0.2773], ["Mo", "2a", 0.592, 0, 0.7829], ["Mo", "2a", 0.7151, 0, 0.1356], ["Mo", "2a", 0.8324, 0, 0.4936], ["O", "2a", 0.4947, 0, 0.9573], ["O", "2a", 0.7038, 0, 0.6361], ["O", "2a", 0.9329, 0, 0.3142], ["O", "4b", 0.1905, 0.2698, 0.3091], ["O", "4b", 0.234, 0.2636, 0.9662], ["O", "4b", 0.4606, 0.2539, 0.6392]], "relaxed_in": "r²SCAN+U (U = 2.7 eV on Mo)", "starting_structure": "a calculated one from the Open Quantum Materials Database"}, "ground_state": {"method": "r²SCAN+U", "program": "dft", "energy_above_hull_meV_per_atom": 107, "band_gap_eV": 0.86, "magnetic_order": "antiferromagnetic"}, "notes_on_the_results": {"notes": ["HSE06 can hold up moments and open a false gap in a compound of a 4d or 5d metal that is really a metal, as many ruthenates and molybdates are.", "The remaining notes are on the crystal's structure and ground state.", "The crystal's relaxation began in space group R-3m with 15 atoms in the primitive cell, and didn't keep that symmetry.", "The crystal lies 107 meV per atom above another structure of this formula, one built by analogy with a form of SrMoO₃, in space group P4/mmm.", "Another structure of this formula, one from the Materials Project in space group P4/mmm, lies 87 meV per atom below the crystal.", "A U works against bonds between atoms of Mo or W, and favours moments in their place: in our tests with r²SCAN, it removed the pairs of MoO₂'s measured structure, and took the real La₂Mo₂O₇ from 9 to 67 meV per atom above the hull. This crystal has such bonds, so its energy above the hull is probably too high. Here such atoms have moments and lie near enough to bond, so those moments, the structure and any gap may be false."]}, "run_times": {"this_property": ["HSE06 single point with band energies (30 atoms, 24 k-points, bands at 5 k-points, spin-polarised): 2.9 min on 16 vCPUs (AMD EPYC).", "PBEsol+U single point, 2 runs (30 atoms, 9 k-points, spin-polarised): 17 to 22 s each on 4 vCPUs (AMD EPYC).", "PBEsol+U search for the lowest filling of the orbitals (30 atoms, 9 k-points, spin-polarised, light settings): 2.4 min on 4 vCPUs (AMD EPYC).", "HSE06 single point with band energies (30 atoms, 24 k-points, bands at 5 k-points, spin-polarised): 9.6 min on 32 vCPUs (AMD EPYC).", "Together these used 6.1 vCPU-hours."]}}